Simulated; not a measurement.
{"formula": "Fe2Pd4Cu3", "space_group": "C2/m", "property": "Bader charges", "method": {"name": "r²SCAN, with Bader's analysis of the density", "program": "our DFT code", "known_error": "In our tests on over 100 crystals, our DFT code's and VASP's mean charges of an element differed by 0.01 e in the median, and by about 0.3 e at most, in perchlorates, where our DFT code's match a calculation with all the electrons."}, "notes": ["Sites are numbered by element in the order of the structure's list, and are given only where an element's atoms differ by 0.05 e or more.", "A Bader charge is not an oxidation state: in a salt it's usually smaller, and in an alloy it also counts how the atoms share the space.", "Our own script averages the atoms' charges, and gives any maximum of the density on a bond between two like atoms of a non-metal or metalloid to those atoms.", "Electrons between the atoms, as in an electride, count as an atom's unless the density has a maximum there.", "The remaining notes are on the crystal's structure and ground state.", "r²SCAN puts the magnetic metals Cr, Fe and Co too low in energy beside many of their compounds, so one that has been made can seem unstable, most of all where that element is among its competing phases.", "r²SCAN can give a metal moments that are too large, or that the real one lacks, and can choose the wrong order."], "values": {"mean_charges_e": {"Fe": 0.73, "Pd": -0.44, "Cu": 0.09}, "charges_of_unlike_sites_e": {"Cu1": 0.13, "Cu2": 0.07}, "mean_basin_volumes_Å3": {"Fe": 10.7, "Pd": 15.9, "Cu": 11.5}}, "structure": {"cell": {"a": 8.122, "b": 3.834, "c": 7.926, "beta": 104.27}, "sites": [["Fe", "4i", 0.3281, 0, 0.7744], ["Pd", "4i", 0.0097, 0, 0.3322], ["Pd", "4i", 0.335, 0, 0.1125], ["Cu", "2a", 0, 0, 0], ["Cu", "4i", 0.3361, 0, 0.4506]], "relaxed_in": "r²SCAN", "starting_structure": "a calculated one from the Alexandria database"}, "ground_state": {"method": "r²SCAN", "program": "our DFT code", "energy_above_hull_meV_per_atom": 34, "magnetic_order": "ferromagnetic"}, "run_times": {"this_property": ["Our DFT code, r²SCAN single point with Bader charges (9 atoms, 768 k-points, spin-polarised): 77 s on 16 vCPUs (AMD EPYC)."]}}